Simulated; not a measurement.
{"series": "The ions of Y(NH2)ₙ, in the gas", "what_changes": "the number of NH2 ligands, n", "about": "These values are gathered from the members' own records, and the series may have further members that aren't given here. A pair of members is compared in the methods that have both. The methods disagree on it if two put it in opposite orders, each by more than any stated margin, and it's otherwise too close to tell if one is within that margin. Signs are counted likewise. A percentage is null where the mean size is within the margin. Agreement between methods doesn't show that they're right.", "quantities": [{"quantity": "the vertical ionisation energy, in eV", "methods_and_checks": ["Single points in PySCF, in a triple-zeta basis with diffuse functions (quadruple zeta for CCSD(T)), on ωB97X-D3(BJ) structures, with a shared spin–orbit shift and, unless the value is vertical, zero-point energy. A member may never have been made. The check that follows covers only the members that are marked as within it. On 24 measured vertical ionisation energies of transition metals' compounds (d⁰ and d¹⁰ halides and oxides, metallocenes and two carbonyls), ωB97M-V is off by a mean of 0.22 eV (2.3%), which passes the limit of 5% that was set beforehand, as do its trends."], "members": [{"member": "Y(NH2)", "ωB97M-V": 6.1, "PBE0-D3(BJ)": 5.9, "r²SCAN-D4": 5.66, "B2GP-PLYP-D3(BJ)": 6.03, "CCSD(T)": 6.18}, {"member": "Y(NH2)2", "ωB97M-V": 5.48, "PBE0-D3(BJ)": 5.56, "r²SCAN-D4": 5.48, "B2GP-PLYP-D3(BJ)": 5.57, "CCSD(T)": 5.61}, {"member": "Y(NH2)3", "ωB97M-V": 8.73, "PBE0-D3(BJ)": 8.08, "r²SCAN-D4": 7.74, "B2GP-PLYP-D3(BJ)": 8.48, "CCSD(T)": 8.75}], "agreement": {"margin": 0.05, "all methods": {"on_each_member's_sign": {"agree": 3, "disagree": 0}, "on_each_pair's_order": {"agree": 3, "disagree": 0}}, "PBE0-D3(BJ) against ωB97M-V": {"on_each_member's_sign": {"agree": 3, "disagree": 0}, "on_each_pair's_order": {"agree": 3, "disagree": 0}, "mean_difference": -0.257, "mean_absolute_difference_as_percent_of_the_mean_size": 4.6, "mean_absolute_difference_in_changes_between_members_as_percent_of_their_mean_size": 22.5}, "r²SCAN-D4 against ωB97M-V": {"on_each_member's_sign": {"agree": 3, "disagree": 0}, "on_each_pair's_order": {"agree": 3, "disagree": 0}, "mean_difference": -0.477, "mean_absolute_difference_as_percent_of_the_mean_size": 7.0, "mean_absolute_difference_in_changes_between_members_as_percent_of_their_mean_size": 30.5}, "B2GP-PLYP-D3(BJ) against ωB97M-V": {"on_each_member's_sign": {"agree": 3, "disagree": 0}, "on_each_pair's_order": {"agree": 3, "disagree": 0}, "mean_difference": -0.0767, "mean_absolute_difference_as_percent_of_the_mean_size": 2.0, "mean_absolute_difference_in_changes_between_members_as_percent_of_their_mean_size": 10.5}, "CCSD(T) against ωB97M-V": {"on_each_member's_sign": {"agree": 3, "disagree": 0}, "on_each_pair's_order": {"agree": 3, "disagree": 0}, "mean_difference": 0.0767, "mean_absolute_difference_as_percent_of_the_mean_size": 1.1, "mean_absolute_difference_in_changes_between_members_as_percent_of_their_mean_size": 3.4}}}, {"quantity": "the adiabatic ionisation energy, in eV", "methods_and_checks": ["Single points in PySCF, in a triple-zeta basis with diffuse functions (quadruple zeta for CCSD(T)), on ωB97X-D3(BJ) structures, with a shared spin–orbit shift and, unless the value is vertical, zero-point energy. A member may never have been made. Each ion has the lowest form that any start reached. Other isomers weren't searched for, and may lie lower. The check that follows covers only the members that are marked as within it. On 23 measured adiabatic ionisation energies of transition metals' compounds (small oxides, carbonyls, Cp compounds and three monofluorides), ωB97M-V is off by a mean of 0.22 eV (2.9%), which passes the limit of 5% that was set beforehand, as do its trends."], "members": [{"member": "Y(NH2)", "ωB97M-V": 6.08, "PBE0-D3(BJ)": 5.87, "r²SCAN-D4": 5.64, "B2GP-PLYP-D3(BJ)": 6.01, "CCSD(T)": 6.16}, {"member": "Y(NH2)2", "ωB97M-V": 5.41, "PBE0-D3(BJ)": 5.47, "r²SCAN-D4": 5.4, "B2GP-PLYP-D3(BJ)": 5.51, "CCSD(T)": 5.56}, {"member": "Y(NH2)3", "ωB97M-V": 8.08, "PBE0-D3(BJ)": 7.8, "r²SCAN-D4": 7.63, "B2GP-PLYP-D3(BJ)": 8.05, "CCSD(T)": 8.16}], "agreement": {"margin": 0.05, "all methods": {"on_each_member's_sign": {"agree": 3, "disagree": 0}, "on_each_pair's_order": {"agree": 3, "disagree": 0}}, "PBE0-D3(BJ) against ωB97M-V": {"on_each_member's_sign": {"agree": 3, "disagree": 0}, "on_each_pair's_order": {"agree": 3, "disagree": 0}, "mean_difference": -0.143, "mean_absolute_difference_as_percent_of_the_mean_size": 2.8, "mean_absolute_difference_in_changes_between_members_as_percent_of_their_mean_size": 12.7}, "r²SCAN-D4 against ωB97M-V": {"on_each_member's_sign": {"agree": 3, "disagree": 0}, "on_each_pair's_order": {"agree": 3, "disagree": 0}, "mean_difference": -0.3, "mean_absolute_difference_as_percent_of_the_mean_size": 4.6, "mean_absolute_difference_in_changes_between_members_as_percent_of_their_mean_size": 16.5}, "B2GP-PLYP-D3(BJ) against ωB97M-V": {"on_each_member's_sign": {"agree": 3, "disagree": 0}, "on_each_pair's_order": {"agree": 3, "disagree": 0}, "mean_difference": 0.0, "mean_absolute_difference_as_percent_of_the_mean_size": 1.0, "mean_absolute_difference_in_changes_between_members_as_percent_of_their_mean_size": 6.4}, "CCSD(T) against ωB97M-V": {"on_each_member's_sign": {"agree": 3, "disagree": 0}, "on_each_pair's_order": {"agree": 3, "disagree": 0}, "mean_difference": 0.103, "mean_absolute_difference_as_percent_of_the_mean_size": 1.6, "mean_absolute_difference_in_changes_between_members_as_percent_of_their_mean_size": 2.6}}}, {"quantity": "the adiabatic electron affinity, in eV", "methods_and_checks": ["Single points in PySCF, in a triple-zeta basis with diffuse functions (quadruple zeta for CCSD(T)), on ωB97X-D3(BJ) structures, with a shared spin–orbit shift and, unless the value is vertical, zero-point energy. A member may never have been made. Each ion has the lowest form that any start reached. Other isomers weren't searched for, and may lie lower. The check that follows covers only the members that are marked as within it. On 36 measured adiabatic electron affinities of transition metals' compounds (mostly oxides and carbonyls, with only two halides), ωB97M-V is off by a mean of 0.20 eV (9.8%), which passes the limit of 12% that was set beforehand, as do its trends."], "members": [{"member": "Y(NH2)", "note": "The lowest form found of Y(NH2)⁻ doesn't hold its electron in ωB97M-V."}, {"member": "Y(NH2)2", "ωB97M-V": 0.76, "PBE0-D3(BJ)": 0.67, "r²SCAN-D4": 0.59, "B2GP-PLYP-D3(BJ)": 0.75, "CCSD(T)": 0.93}, {"member": "Y(NH2)3", "ωB97M-V": 0.12, "PBE0-D3(BJ)": 0.27, "r²SCAN-D4": 0.3, "B2GP-PLYP-D3(BJ)": 0.24, "CCSD(T)": 0.32}], "agreement": {"margin": 0.05, "all methods": {"on_each_member's_sign": {"agree": 2, "disagree": 0}, "on_each_pair's_order": {"agree": 1, "disagree": 0}}, "PBE0-D3(BJ) against ωB97M-V": {"on_each_member's_sign": {"agree": 2, "disagree": 0}, "on_each_pair's_order": {"agree": 1, "disagree": 0}, "mean_difference": 0.03, "mean_absolute_difference_as_percent_of_the_mean_size": 27.3, "mean_absolute_difference_in_changes_between_members_as_percent_of_their_mean_size": 37.5}, "r²SCAN-D4 against ωB97M-V": {"on_each_member's_sign": {"agree": 2, "disagree": 0}, "on_each_pair's_order": {"agree": 1, "disagree": 0}, "mean_difference": 0.005, "mean_absolute_difference_as_percent_of_the_mean_size": 39.8, "mean_absolute_difference_in_changes_between_members_as_percent_of_their_mean_size": 54.7}, "B2GP-PLYP-D3(BJ) against ωB97M-V": {"on_each_member's_sign": {"agree": 2, "disagree": 0}, "on_each_pair's_order": {"agree": 1, "disagree": 0}, "mean_difference": 0.055, "mean_absolute_difference_as_percent_of_the_mean_size": 14.8, "mean_absolute_difference_in_changes_between_members_as_percent_of_their_mean_size": 20.3}, "CCSD(T) against ωB97M-V": {"on_each_member's_sign": {"agree": 2, "disagree": 0}, "on_each_pair's_order": {"agree": 1, "disagree": 0}, "mean_difference": 0.185, "mean_absolute_difference_as_percent_of_the_mean_size": 42.0, "mean_absolute_difference_in_changes_between_members_as_percent_of_their_mean_size": 4.7}}}, {"quantity": "the peak of the total cross section for ionisation by electrons, in Å²", "methods_and_checks": ["The binary-encounter-Bethe (BEB) model, on PySCF's Hartree–Fock orbitals with its threshold moved to DFT's ionisation energy, or on G₀W₀'s levels from ωB97X-D3(BJ). Both have core potentials beyond Ne. On 1 measured peak cross section of a transition metal's compound, BEB on Hartree–Fock's levels is off by 0.30 Å² (2.0%), but that is too few to judge."], "members": [{"member": "Y(NH2)", "BEB on Hartree–Fock's levels": 9.09, "BEB on G₀W₀'s levels": 9.86}, {"member": "Y(NH2)2", "BEB on Hartree–Fock's levels": 10.7, "BEB on G₀W₀'s levels": 11.9}, {"member": "Y(NH2)3", "BEB on Hartree–Fock's levels": 12.6, "BEB on G₀W₀'s levels": 14.2}], "agreement": {"BEB on G₀W₀'s levels against BEB on Hartree–Fock's levels": {"on_each_member's_sign": {"agree": 3, "disagree": 0}, "on_each_pair's_order": {"agree": 3, "disagree": 0}, "mean_difference": 1.19, "mean_absolute_difference_as_percent_of_the_mean_size": 11.0, "mean_absolute_difference_in_changes_between_members_as_percent_of_their_mean_size": 23.6}}}, {"quantity": "the mean static electronic polarisability, in Å³", "methods_and_checks": ["ωB97M-V without its VV10 term, in PySCF, with all electrons in x2c-TZVPPall and diffuse functions. The polarisability is the electronic part alone, from the dipole in small static fields. The check that follows covers only the members that are marked as within it. On 16 measured polarisabilities (of hydrides, halides, three metallocenes and OsO4), ωB97M-V is off by a mean of 0.31 Å³ (3.6%), which passes the limit of 6% that was set beforehand, as do its trends."], "members": [{"member": "Y(NH2)", "ωB97M-V": 20.8}, {"member": "Y(NH2)2", "ωB97M-V": 19.6}, {"member": "Y(NH2)3", "ωB97M-V": 10.6}]}]}